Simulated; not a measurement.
{"formula": "LaGaO3", "space_group": "Pnma", "property": "a U for most anions' p and metals' d shells, and the gap", "method": {"name": "ACBN0, starting from the crystal as relaxed in r²SCAN", "program": "Octopus 16.4; Quantum ESPRESSO 7.5", "run_in": "PBEsol+U by ACBN0", "as_run": ["Octopus calculated a U, less its J, for each shell below, from its own orbitals and occupations by ACBN0, self-consistently in PBEsol, without spin or spin–orbit coupling and with no atom moved."], "by_quantity": ["band gap: PBEsol with ACBN0's U's"], "in_general": "ACBN0 gives most anions' p shells and most metals' filled or filling d shells a U, from their Hartree–Fock energy, self-consistently in PBEsol without spin–orbit coupling. Its orbitals aren't orthogonalised, which can change gaps by 1 eV. A magnet starts from its ground state's order, and its orbitals' states aren't searched. On 67 crystals, four magnetic, our tests missed measured gaps by 0.5 eV on average, and by up to 2.4. Octopus calculates the U's and the bands, and Quantum ESPRESSO checks the gap with the same U's. Our own scripts read the gaps from them."}, "notes": ["Octopus calculated a U, less its J, for each shell below, from its own orbitals and occupations by ACBN0, self-consistently in PBEsol, without spin or spin–orbit coupling and with no atom moved.", "The band edges were sought on the k-mesh, and at the ground state's own edges and nearest valleys."], "structure": {"cell": {"a": 5.501, "b": 7.782, "c": 5.522}, "sites": [["La", "4c", 0.0203, 0.25, 0.4947], ["Ga", "4a", 0, 0, 0], ["O", "4c", -0.0086, 0.25, 0.9307], ["O", "8d", 0.2261, 0.5371, 0.7267]], "relaxed_in": "r²SCAN", "starting_structure": "a measured one from the Crystallography Open Database"}, "values": {"band_gap_by_ACBN0_in_eV": 5.84, "mean_U_of_the_most_electronegative_anion's_p_shell_by_ACBN0_in_eV": 7.7}, "notes_on_the_results": {"notes": ["Hubbard U: Ga 3d 18.83, O1 2p 7.63 and O2 2p 7.66 eV. No other shell gets one. A state counts towards a U by its share on that shell, so the U is smaller, often by half, where the shell's band mixes with another.", "Band gap: those U's give 5.84 eV (Quantum ESPRESSO, which checks it, gives 5.83 eV). It is indirect, and the least direct one is 6.01 eV. In plain PBEsol, on the same structure, the gap is 3.66 eV."]}, "run_times": {"this_calculation": ["Octopus, PBEsol ACBN0 self-consistent DFT+U ground state with a second run without U (20 atoms, 32 k-points, 32×34×46 real-space grid): 33 min on 16 vCPUs (AMD EPYC)."]}}